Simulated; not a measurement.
{"formula": "AcV3(BO3)4", "space_group": "R3", "property": "relaxed structure and formation energy", "method": {"name": "r²SCAN+U (U = 1 eV on V)", "program": "dft", "known_error": "On oxides and halides with a U in our tests, it missed measured formation enthalpies by 0.03 eV per atom and volumes by 1% on average."}, "notes": ["A learned potential took the relaxation's first steps, and DFT finished it. No distortion of lower symmetry was looked for, except any that an order of spins or orbitals brings, so the crystal may be unstable against one.", "The values with spin–orbit coupling rest on a further run, with no atom moved and the spins started along c. All the others leave it out.", "The hull is built from a list of measured and predicted phases of these elements, in the same method. Most of those were relaxed by a learned potential and then loosely by DFT, which in a few left the potential's cell as it was.", "The energies of the metals with a U, and of O₂, F₂ and Cl₂, each have a shift that is fitted to measured formation enthalpies.", "A label such as B1 counts that element's sites, in the structure's order.", "The formation energy is relative to fcc Ac, V's fitted energy, α-rhombohedral B and O₂'s fitted energy.", "Our list of phases has no other structure of this formula, so none was compared.", "Actinium has no stable isotope, so this crystal is radioactive.", "In our tests on oxides, the gap in r²SCAN with a U missed measured ones by 0.5 eV on average, and was about as often too wide as too narrow.", "r²SCAN+U can choose the wrong magnetic order, or give one to a crystal that really has none.", "With a U, an order of the d orbitals can distort a crystal far more than it really does."], "caution": "Some of these results are doubtful; see the notes after them.", "values": {"formation_energy_eV_per_atom": -2.814, "energy_above_hull_meV_per_atom": 28, "band_gap_eV": 1.5, "gap_is_direct": false, "least_direct_gap_eV": 1.52, "density_g_per_cm3": 4.86, "volume_Å3_per_atom": 10.51, "magnetic_order": "ferromagnetic", "kind_of_order_is_decided_in_this_method": true, "net_moment_μB_per_formula_unit": 6.0, "formation_energy_with_spin_orbit_eV_per_atom": -2.813, "band_gap_with_spin_orbit_eV": 1.47, "dimensions_of_bonding": 3, "is_polar": true, "nearest_neighbours_Å": {"B–O": 1.35, "V–O": 1.92, "Ac–O": 2.49}, "neighbours": {"Ac": "9 O (3 at 2.49, 3 at 2.53 and 3 at 3.01 Å) [3 more O at 3.37 Å]", "V": "6 O at 1.92 to 2.13 Å [VO₆ octahedron, uneven bonds, angles 78 to 96°]", "B1 and B2": "3 O at 1.35 to 1.39 Å", "O1": "1 B at 1.39 Å, 2 V at 2.06 and 2.11 Å and 1 Ac at 3.01 Å", "O2 and O3": "1 B at 1.35 to 1.37 Å, 1 V at 1.92 to 2.01 Å (B–O–V 132 to 143°) and 1 Ac at 2.49 to 2.53 Å", "O4": "1 B at 1.39 Å and 2 V at 1.98 and 2.13 Å"}, "shortest_distances_of_other_pairs_Å": {"Ac–B": 3.11, "V–V": 3.19, "Ac–V": 3.77}, "lowest_mixture_of_other_formulas": [{"formula": "VBO3", "space_group": "R-3c", "share_of_atoms": 0.75, "formation_energy_eV_per_atom": -2.639, "structure_is_from": "the Materials Project"}, {"formula": "AcBO3", "space_group": "Pnma", "share_of_atoms": 0.25, "formation_energy_eV_per_atom": -3.455, "structure_is_by_analogy": true}], "energy_above_that_mixture_meV_per_atom": 28}, "structure": {"cell": {"a": 9.679, "c": 7.77}, "sites": [["Ac", "3a", 0, 0, 0], ["V", "9b", 0.0074, 0.559, 0.0244], ["B", "3a", 0, 0, 0.5143], ["B", "9b", 0.1107, 0.3381, 0.8522], ["O", "9b", 0.0105, 0.5895, 0.5333], ["O", "9b", 0.0262, 0.2101, 0.205], ["O", "9b", 0.1327, 0.4354, 0.4866], ["O", "9b", 0.1447, 0.1424, 0.5173]], "relaxed_in": "r²SCAN+U (U = 1 eV on V)", "before_relaxation": {"source": "a calculated one from the Alexandria database", "space_group": "R32", "cell": {"a": 9.79, "c": 7.898}, "sites": [["Ac", "3a", 0, 0, 0], ["V", "9d", 0.5545, 0, 0], ["B", "3b", 0, 0, 0.5], ["B", "9e", 0.4425, 0, 0.5], ["O", "9e", 0.5856, 0, 0.5], ["O", "9e", 0.8571, 0, 0.5], ["O", "18f", 0.0269, 0.219, 0.191]]}}, "notes_on_the_results": {"notes": ["The crystal's relaxation began in space group R32 with 20 atoms in the primitive cell, and didn't keep that symmetry.", "Through its 9 O, Ac shares edges with 3 V and 3 B, and corners with 6 V and 3 B. Through its 6 O, V shares edges with 1 Ac and 2 V, and corners with 2 Ac and 6 B. Through its 3 O, B1 shares corners with 6 V. Through its 3 O, B2 shares an edge with 1 Ac, and corners with 1 Ac and 4 V.", "Occupations of the d shells' natural orbitals, out of 1 for each spin, with U = 1 eV on V: V, majority 0.99 × 2, 0.26, 0.20, 0.13 and minority 0.21, 0.19, 0.09, 0.06 × 2.", "The electrons with a U may settle in several states, and this is the lowest that a search found in this cell. The orbitals with a U have less symmetry than the starting structure, and the atoms were free to follow.", "The band gap is indirect, from a point near k = (0, 0, 0.75) to the zone-boundary point k = (0, 1, 0.5). Both edges of the gap belong to the majority spin. The least direct gap within one spin lies at the zone-boundary point k = (0.5, 0, 0.5). Here k is in the reciprocal axes of the conventional cell."]}, "run_times": {"relaxation_and_ground_state": ["The learned potential PET-OMat, first guess at the structure, which DFT may not use (20 atoms): 10 s on 4 vCPUs (Intel Xeon).", "r²SCAN+U single point, 11 runs (20 atoms): from 40 s (3×3×3 k-mesh, spin-polarised, light settings) to 3.0 min (54 k-points, spin-polarised) on 4 vCPUs (Intel Xeon), summing to 18 min.", "r²SCAN+U single point, 13 runs (spin-polarised): from 48 s (20 atoms, 176 k-points) to 7.1 min (80 atoms, 16 k-points, light settings) on 16 vCPUs, summing to 40 min.", "r²SCAN+U single point, 2 runs (spin-polarised): 7.5 min (40 atoms, 128 k-points) and 12 min (80 atoms, 4×4×4 k-mesh) on 32 vCPUs (Intel Xeon).", "r²SCAN+U search for the lowest filling of the orbitals, 3 runs (20 atoms, 3×3×3 k-mesh, spin-polarised, light settings): 61 s to 7.5 min each on 4 vCPUs (Intel Xeon), summing to 12 min.", "r²SCAN+U relaxation, 2 runs (20 atoms, 54 k-points, spin-polarised): 23 s (2 steps) and 6.4 min (23 steps) on 16 vCPUs.", "r²SCAN+U single point with band energies, 2 runs (20 atoms, 256 k-points, spin-polarised): 72 s (bands at 83 k-points) and 86 s (bands at 86 k-points) on 16 vCPUs.", "r²SCAN+U single point with band energies (20 atoms, 28 k-points, bands at 17 k-points, spin-polarised): 57 s on 4 vCPUs (Intel Xeon).", "r²SCAN+U+SOC single point with band energies (20 atoms, 28 k-points, bands at 17 k-points): 2.2 min on 16 vCPUs (Intel Xeon).", "Together these used 26 vCPU-hours."]}}